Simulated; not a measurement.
{"material": "Fm-3m YSe(100) on I4/mcm TiSb₂(110)", "family": "joints between two conductors", "design": {"substrate": "TiSb2", "film": "YSe", "fit": 1}, "method": "One abrupt interface between two stoichiometric slabs in vacuum, at 0 K, with the film strained to the substrate. Indices are on the axes of each space group's standard setting. Each crystal was relaxed beforehand in r²SCAN+rVV10 in VASP. The learned potential PET-MAD ranked its faces and endings, and with D3 chose the arrangement, and but for magnetic metals and some other magnets set the film's thinning and inner displacements and each slab's far face, which DFT holds as they are. r²SCAN+rVV10 in our DFT code (PAW, 480 eV, dipole correction) relaxed up to 6 Å on each side of the interface, and the same atoms of each slab alone, for up to three pairs of endings. The values are those of the pair with the highest work of separation less the cost of its two cuts, which is the potential's less what the bare slabs gain in DFT.", "check_against_measurements": {"summary": "The works were compared with published values for 30 pairs. The 6 pairs of solid elements, whose values rest on estimated surface energies, were 0.27 J/m² off (root mean square), but the 24 of a metal on a carbide, nitride or boride, mostly measured as liquid drops and then raised by 28% (the median by which the solid metals' calculated surface energies exceed their liquids' measured surface tensions), were 1.3 J/m² too high on average, and their differences hardly beat predicting none (1.15 against 1.26 J/m²). The work functions of 41 faces, nearly all of elements, were 0.31 eV off, and 0.11 eV too low on average. Works between other compounds, and the distance, are unchecked. About a fifth of the library was added after this comparison: most of its magnets, ordered alloys and semimetals, every crystal of over 24 atoms, and those with Pr, Nd or a noble gas.", "properties": {"work of separation": {"bar": "missed, with an error in a change of 1.18 J/m², against a bar of 0.45 and 1.44 for predicting no change", "least_change_taken_as_resolved": "1.45 J/m²"}, "contact potential": {"bar": "missed, with an error in a change of 0.41 eV, against a bar of 0.30 and 0.82 for predicting no change", "least_change_taken_as_resolved": "0.45 eV"}}}, "warnings": ["Nothing tests how far the two crystals would react in time, or whether this interface could be grown. Other faces, endings or oxygen contents can give very different values."], "substrate": {"formula": "TiSb2", "space_group": "I4/mcm", "lattice_lengths_A": [6.677, 6.677, 5.785], "face": "(110)", "cells_in_the_ending": 1, "outer_planes_before_relaxing": "Sb₂, Sb at 1.4 Å, Ti₂ at 2.4 Å", "on_the_relaxed_bare_face": "each element's outermost atom lies at a depth of 0.0 Å for Sb and 2.4 Å for Ti", "bare_work_function_eV": 5.02}, "film": {"formula": "YSe", "space_group": "Fm-3m", "lattice_lengths_A": [5.742, 5.742, 5.742], "face": "(100)", "cells_in_the_ending": 1, "outer_planes_before_relaxing": "YSe, YSe at 2.9 Å", "on_the_relaxed_bare_face": "each element's outermost atom lies at a depth of 0.0 Å for Se and 0.5 Å for Y", "note": "The lattice lengths are the unstrained crystal's, and the bare levels the strained film's.", "bare_work_function_eV": 2.75}, "fit": "5 cells of YSe(100) on 3 of TiSb₂(110), with [001] along [001], in 81.9 Å² and 104 atoms; the film is strained by +0.8% and −1.3% in the plane and +0.3% along its normal", "values": {"work_of_separation_J_per_m2": 1.35, "shortest_distance_across_A": 2.97, "contact_potential_eV": -2.27}, "standard_errors": {}, "definitions": {"work_of_separation_J_per_m2": "The energy to part the interface into two relaxed slabs, with the film still strained.", "shortest_distance_across_A": "The shortest distance between an atom of the substrate and one of the film.", "contact_potential_eV": "The film's work function less the substrate's, on the bare faces that join."}, "search": ["the learned potential PET-MAD, with D3's dispersion, relaxed 32 placings of 2 pairs of endings, and has a work of separation of 1.41 J/m² for this one", "TiSb₂ ends, before relaxing and in one cell of its face, in Sb₂, Sb at 1.4 Å, Ti₂ at 2.4 Å", "YSe ends, before relaxing and in one cell of its face, in YSe, YSe at 2.9 Å"], "other_endings": ["in the same DFT with TiSb₂ ending in Sb, Ti₂ at 0.9 Å, Sb at 1.9 Å, which ranks 0.14 J/m² behind: contact potential −2.03 eV and work of separation 1.20 J/m², with a bare work function of 4.79 eV for TiSb₂ and Y–Sb nearest across (its joined cell's furthest atom, of Y, moved 1.34 Å; less sure, for a rearranged joined cell)"], "bonding": "shortest distance across 2.97 Å (Y–Sb, the film's atom first); contacts within 1.17 times their covalent radii and 0.7 Å of both atoms' shortest: Y–Sb 18.3 per nm² at 2.97–3.62 Å", "structure": {"cell_A": [[3.022, 4.933, 0.0], [-13.59, 4.933, 0.0], [0.0, 0.0, 40.96]], "symbols": "Sb Ti Ti Sb Sb Sb Sb Ti Ti Sb Sb Sb Sb Ti Ti Sb Sb Sb Sb Ti Ti Sb Sb Sb Sb Ti Ti Sb Sb Sb Sb Ti Ti Sb Sb Sb Sb Ti Ti Sb Sb Sb Sb Ti Ti Sb Sb Sb Sb Ti Ti Sb Sb Sb Y Se Y Se Y Se Y Se Y Se Y Se Y Se Y Se Y Se Y Se Y Se Y Se Y Se Y Se Y Se Y Se Y Se Y Se Y Se Y Se Y Se Y Se Y Se Y Se Y Se", "substrate_atoms": 54, "positions_from_the_learned_potential_A": [[-4.53, 6.16, 6.8], [-7.3, 6.17, 7.83], [-8.81, 3.7, 7.83], [-8.55, 8.64, 8.33], [-5.74, 6.91, 10.1], [-3.31, 5.43, 10.1], [-8.55, 8.63, 11.48], [-8.81, 3.7, 12.42], [-7.3, 6.17, 12.42], [-4.53, 6.17, 13.35], [-9.77, 9.36, 14.74], [-7.32, 7.88, 14.79], [-4.53, 6.16, 16.25], [-7.3, 6.18, 17.16], [-8.8, 3.72, 17.13], [-8.57, 8.62, 18.33], [-5.77, 7.06, 19.43], [-3.11, 5.47, 19.4], [-10.07, 6.16, 6.8], [0.75, 1.24, 7.83], [2.27, 3.7, 7.83], [-0.5, 3.71, 8.33], [-11.28, 6.91, 10.1], [-8.85, 5.43, 10.1], [-0.5, 3.7, 11.48], [2.27, 3.7, 12.42], [0.76, 1.23, 12.42], [-10.07, 6.17, 13.35], [-1.74, 4.44, 14.78], [0.7, 2.96, 14.74], [-10.05, 6.17, 16.21], [-12.84, 6.14, 17.0], [2.25, 3.69, 17.01], [-0.53, 3.65, 18.33], [-11.54, 6.9, 19.27], [-8.81, 5.43, 19.44], [-2.02, 1.23, 6.8], [-1.76, 6.17, 7.83], [-3.27, 3.7, 7.83], [-6.04, 3.71, 8.33], [-3.23, 1.98, 10.1], [-0.8, 0.5, 10.1], [-6.04, 3.7, 11.48], [-3.27, 3.7, 12.42], [-1.76, 6.17, 12.42], [-2.01, 1.23, 13.35], [-7.26, 4.46, 14.8], [-4.81, 2.97, 14.79], [-2.02, 1.24, 16.21], [-1.75, 6.16, 17.09], [-3.26, 3.69, 17.15], [-6.0, 3.77, 18.38], [-3.28, 2.01, 19.42], [-0.68, 0.27, 19.28], [-5.13, 4.94, 33.76], [-6.64, 2.48, 34.16], [-6.64, 2.47, 31.18], [-5.13, 4.94, 31.03], [-5.14, 4.94, 28.24], [-6.65, 2.48, 28.24], [-6.64, 2.49, 25.42], [-5.13, 4.96, 25.3], [-5.18, 4.89, 21.51], [-6.64, 2.5, 22.56], [-9.96, 7.9, 33.76], [-11.47, 5.44, 34.16], [-11.48, 5.43, 31.18], [-9.97, 7.9, 31.03], [-9.97, 7.9, 28.24], [-11.48, 5.44, 28.24], [-11.5, 5.42, 25.4], [-9.98, 7.89, 25.3], [-9.89, 7.94, 21.49], [-11.51, 5.43, 22.54], [-9.06, 3.96, 33.76], [-7.55, 6.42, 34.16], [-7.55, 6.42, 31.18], [-9.06, 3.96, 31.03], [-9.06, 3.96, 28.24], [-7.55, 6.42, 28.24], [-7.55, 6.43, 25.45], [-9.07, 3.97, 25.27], [-9.06, 3.92, 22.11], [-7.55, 6.43, 22.64], [-1.21, 5.93, 33.76], [-2.72, 3.46, 34.16], [-2.72, 3.46, 31.18], [-1.21, 5.93, 31.03], [-1.21, 5.93, 28.24], [-2.72, 3.46, 28.24], [-2.72, 3.48, 25.44], [-1.2, 5.94, 25.26], [-1.26, 5.9, 22.09], [-2.71, 3.46, 22.63], [-0.3, 1.98, 33.76], [1.21, 4.45, 34.16], [1.21, 4.45, 31.18], [-0.3, 1.98, 31.03], [-0.3, 1.98, 28.24], [1.21, 4.45, 28.24], [1.2, 4.42, 25.4], [-0.32, 1.97, 25.29], [-0.27, 2.05, 21.61], [1.22, 4.42, 22.55]], "relaxed_positions_A": [[-4.53, 6.16, 6.8], [-7.3, 6.17, 7.83], [-8.81, 3.7, 7.83], [-8.55, 8.64, 8.33], [-5.74, 6.91, 10.1], [-3.31, 5.43, 10.1], [-8.55, 8.63, 11.48], [-8.81, 3.7, 12.42], [-7.3, 6.17, 12.42], [-4.53, 6.17, 13.35], [-9.76, 9.37, 14.75], [-7.33, 7.86, 14.8], [-4.53, 6.16, 16.26], [-7.3, 6.18, 17.17], [-8.8, 3.72, 17.13], [-8.56, 8.61, 18.42], [-5.74, 7.08, 19.44], [-3.11, 5.51, 19.41], [-10.07, 6.16, 6.8], [0.75, 1.24, 7.83], [2.27, 3.7, 7.83], [-0.5, 3.71, 8.33], [-11.28, 6.91, 10.1], [-8.85, 5.43, 10.1], [-0.5, 3.7, 11.48], [2.27, 3.7, 12.42], [0.76, 1.23, 12.42], [-10.07, 6.17, 13.35], [-1.74, 4.43, 14.79], [0.7, 2.96, 14.75], [-10.06, 6.16, 16.22], [-12.85, 6.13, 17.02], [2.24, 3.66, 17.02], [-0.52, 3.65, 18.43], [-11.55, 6.84, 19.28], [-8.8, 5.43, 19.46], [-2.02, 1.23, 6.8], [-1.76, 6.17, 7.83], [-3.27, 3.7, 7.83], [-6.04, 3.71, 8.33], [-3.23, 1.98, 10.1], [-0.8, 0.5, 10.1], [-6.04, 3.7, 11.48], [-3.27, 3.7, 12.42], [-1.76, 6.17, 12.42], [-2.01, 1.23, 13.35], [-7.25, 4.46, 14.8], [-4.82, 2.96, 14.8], [-2.02, 1.22, 16.22], [-1.74, 6.18, 17.11], [-3.25, 3.69, 17.16], [-6.0, 3.76, 18.42], [-3.26, 2.03, 19.46], [-0.73, 0.21, 19.28], [-5.14, 4.95, 33.79], [-6.66, 2.49, 34.19], [-6.66, 2.48, 31.22], [-5.15, 4.95, 31.07], [-5.15, 4.95, 28.28], [-6.66, 2.49, 28.28], [-6.64, 2.51, 25.41], [-5.13, 4.97, 25.32], [-5.2, 4.88, 21.5], [-6.65, 2.52, 22.55], [-9.98, 7.91, 33.79], [-11.49, 5.45, 34.19], [-11.49, 5.44, 31.22], [-9.98, 7.91, 31.07], [-9.98, 7.91, 28.28], [-11.49, 5.45, 28.28], [-11.51, 5.43, 25.41], [-9.99, 7.89, 25.33], [-9.91, 7.97, 21.48], [-11.54, 5.45, 22.55], [-9.07, 3.96, 33.79], [-7.56, 6.43, 34.19], [-7.56, 6.43, 31.22], [-9.07, 3.96, 31.07], [-9.07, 3.97, 28.28], [-7.56, 6.43, 28.28], [-7.56, 6.44, 25.45], [-9.07, 3.98, 25.3], [-9.08, 3.95, 22.17], [-7.58, 6.45, 22.64], [-1.22, 5.94, 33.79], [-2.73, 3.47, 34.19], [-2.73, 3.47, 31.22], [-1.22, 5.94, 31.07], [-1.22, 5.94, 28.28], [-2.73, 3.47, 28.28], [-2.72, 3.48, 25.45], [-1.21, 5.95, 25.3], [-1.26, 5.94, 22.16], [-2.72, 3.48, 22.63], [-0.31, 1.99, 33.79], [1.2, 4.46, 34.19], [1.2, 4.45, 31.22], [-0.32, 1.99, 31.07], [-0.32, 1.99, 28.28], [1.2, 4.46, 28.28], [1.19, 4.44, 25.41], [-0.33, 1.98, 25.33], [-0.31, 2.07, 21.56], [1.22, 4.43, 22.56]], "largest_force_eV_per_A": 0.03}, "run_times": ["structure search with the learned potential PET-MAD and D3 (104 atoms): 134 s on 16 vCPUs (AMD EPYC).", "r²SCAN+rVV10 relaxation of a slab in our DFT code, 5 runs (50 to 104 atoms): 48 to 552 s each on 16 vCPUs (AMD EPYC, Intel Xeon).", "r²SCAN+rVV10 single point of a slab in our DFT code, 5 runs (50 to 104 atoms): 22 to 391 s each on 16 vCPUs (AMD EPYC, Intel Xeon)."]}